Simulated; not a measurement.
{"formula": "KYP4O12", "space_group": "P2_1", "property": "infrared spectrum", "method": {"name": "r²SCAN, from the harmonic vibrations at Γ and the Born charges", "program": "dft", "known_error": "In our tests of r²SCAN on 200 measured infrared and Raman lines of 41 crystals, half of the frequencies were within 1.6% and nine in ten within 7%, soft ones worst, but no intensity was compared with a measurement."}, "notes": ["By symmetry, the optical modes are 53A + 52B, seen in both Raman and infrared spectra.", "Only a few kinds of bond are examined in naming a mode's motion, so it may also stretch others.", "The lines are at their harmonic, transverse frequencies. Stability away from Γ wasn't calculated. Intensities are areas, averaged over directions and for a mole of the formula as it's written. A relative one has the largest as 100. Brackets give the direction of the field that is absorbed. Only the main shares of the kinetic energy are given.", "The remaining notes are on the crystal's structure and ground state.", "The gap in r²SCAN is typically 20 to 30% too narrow, by our tests."], "caution": "Some of these results are doubtful; see the notes after them.", "structure": {"cell": {"a": 7.238, "b": 8.316, "c": 7.862, "beta": 91.64}, "sites": [["K", "2a", 0.233, -0.0131, 0.2804], ["Y", "2a", 0.2628, 0.3018, 0.7572], ["P", "2a", 0.0635, 0.9264, 0.905], ["P", "2a", 0.115, 0.5541, 0.401], ["P", "2a", 0.4014, 0.719, 0.9029], ["P", "2a", 0.4973, 0.4526, 0.3802], ["O", "2a", 0.0252, 0.709, 0.3532], ["O", "2a", 0.0355, 0.4136, 0.2793], ["O", "2a", 0.0751, 0.3984, 0.9618], ["O", "2a", 0.1103, 0.4977, 0.58], ["O", "2a", 0.18, 0.0725, 0.9281], ["O", "2a", 0.1889, 0.7692, 0.8913], ["O", "2a", 0.3235, 0.5659, 0.3421], ["O", "2a", 0.3337, 0.0548, 0.6151], ["O", "2a", 0.4137, 0.5563, 0.8265], ["O", "2a", 0.4648, 0.352, 0.5334], ["O", "2a", 0.4752, 0.7479, 0.0791], ["O", "2a", 0.4899, 0.3438, 0.2137]], "relaxed_in": "r²SCAN", "starting_structure": "a measured one from the Crystallography Open Database"}, "values": {"infrared_active_lines": 105, "strongest_line_cm-1": 900, "its_intensity_km_per_mol": 1389, "total_intensity_km_per_mol": 13354, "highest_polar_longitudinal_frequency_cm-1": 1337, "lines": [{"frequency_cm-1": 65, "symmetry": "B (⊥ b)", "relative_intensity": 0, "raman_active": true, "kinetic_energy": "K 88%"}, {"frequency_cm-1": 66, "symmetry": "A (∥ b)", "relative_intensity": 2, "raman_active": true, "kinetic_energy": "K 79%"}, {"frequency_cm-1": 76, "symmetry": "B (⊥ b)", "relative_intensity": 0, "raman_active": true, "kinetic_energy": "O 84%"}, {"frequency_cm-1": 82, "symmetry": "A (∥ b)", "relative_intensity": 0, "raman_active": true, "kinetic_energy": "O 53%, P 27%"}, {"frequency_cm-1": 90, "symmetry": "A (∥ b)", "relative_intensity": 0, "raman_active": true, "kinetic_energy": "O 58%, P 25%"}, {"frequency_cm-1": 91, "symmetry": "B (⊥ b)", "relative_intensity": 0, "raman_active": true, "kinetic_energy": "O 70%, P 17%"}, {"frequency_cm-1": 102, "symmetry": "A (∥ b)", "relative_intensity": 0, "raman_active": true, "kinetic_energy": "O 87%"}, {"frequency_cm-1": 103, "symmetry": "B (⊥ b)", "relative_intensity": 0, "raman_active": true, "kinetic_energy": "O 89%"}, {"frequency_cm-1": 111, "symmetry": "A (∥ b)", "relative_intensity": 0, "raman_active": true, "kinetic_energy": "O 57%, K 22%"}, {"frequency_cm-1": 119, "symmetry": "B (⊥ b)", "relative_intensity": 0, "raman_active": true, "kinetic_energy": "O 61%, K 23%"}, {"frequency_cm-1": 120, "symmetry": "A (∥ b)", "relative_intensity": 0, "raman_active": true, "kinetic_energy": "O 43%, K 30%, Y 16%"}, {"frequency_cm-1": 136, "symmetry": "A (∥ b)", "relative_intensity": 0, "raman_active": true, "kinetic_energy": "O 53%, P 27%"}, {"frequency_cm-1": 141, "symmetry": "B (⊥ b)", "relative_intensity": 0, "raman_active": true, "kinetic_energy": "O 59%, P 19%, Y 17%"}, {"frequency_cm-1": 145, "symmetry": "B (⊥ b)", "relative_intensity": 2, "raman_active": true, "kinetic_energy": "K 56%, O 31%"}, {"frequency_cm-1": 151, "symmetry": "A (∥ b)", "relative_intensity": 1, "raman_active": true, "kinetic_energy": "O 59%, K 17%"}, {"frequency_cm-1": 158, "symmetry": "B (⊥ b)", "relative_intensity": 2, "raman_active": true, "kinetic_energy": "K 57%, O 24%"}, {"frequency_cm-1": 158, "symmetry": "A (∥ b)", "relative_intensity": 0, "raman_active": true, "kinetic_energy": "K 57%, O 21%"}, {"frequency_cm-1": 163, "symmetry": "A (∥ b)", "relative_intensity": 0, "raman_active": true, "kinetic_energy": "O 63%, P 16%"}, {"frequency_cm-1": 169, "symmetry": "B (⊥ b)", "relative_intensity": 2, "raman_active": true, "kinetic_energy": "O 54%, P 20%, Y 20%"}, {"frequency_cm-1": 172, "symmetry": "A (∥ b)", "relative_intensity": 0, "raman_active": true, "kinetic_energy": "O 39%, Y 38%, P 15%"}, {"frequency_cm-1": 172, "symmetry": "B (⊥ b)", "relative_intensity": 4, "raman_active": true, "kinetic_energy": "O 51%, K 27%"}, {"frequency_cm-1": 179, "symmetry": "A (∥ b)", "relative_intensity": 0, "raman_active": true, "kinetic_energy": "O 72%"}, {"frequency_cm-1": 186, "symmetry": "B (⊥ b)", "relative_intensity": 4, "raman_active": true, "kinetic_energy": "Y 61%, O 30%"}, {"frequency_cm-1": 189, "symmetry": "A (∥ b)", "relative_intensity": 20, "raman_active": true, "kinetic_energy": "Y 48%, O 42%"}, {"frequency_cm-1": 193, "symmetry": "A (∥ b)", "relative_intensity": 0, "raman_active": true, "kinetic_energy": "O 41%, Y 39%"}, {"frequency_cm-1": 197, "symmetry": "B (⊥ b)", "relative_intensity": 8, "raman_active": true, "kinetic_energy": "O 52%, Y 26%, P 18%"}, {"frequency_cm-1": 206, "symmetry": "A (∥ b)", "relative_intensity": 0, "raman_active": true, "kinetic_energy": "O 71%, P 16%"}, {"frequency_cm-1": 206, "symmetry": "B (⊥ b)", "relative_intensity": 11, "raman_active": true, "kinetic_energy": "O 62%, Y 26%"}, {"frequency_cm-1": 208, "symmetry": "B (⊥ b)", "relative_intensity": 4, "raman_active": true, "kinetic_energy": "O 73%"}, {"frequency_cm-1": 213, "symmetry": "B (⊥ b)", "relative_intensity": 13, "raman_active": true, "kinetic_energy": "O 55%, Y 31%"}, {"frequency_cm-1": 222, "symmetry": "A (∥ b)", "relative_intensity": 0, "raman_active": true, "kinetic_energy": "O 71%, P 17%"}, {"frequency_cm-1": 234, "symmetry": "B (⊥ b)", "relative_intensity": 2, "raman_active": true, "kinetic_energy": "O 73%, P 18%"}, {"frequency_cm-1": 237, "symmetry": "A (∥ b)", "relative_intensity": 0, "raman_active": true, "kinetic_energy": "O 65%, Y 17%"}, {"frequency_cm-1": 249, "symmetry": "A (∥ b)", "relative_intensity": 7, "raman_active": true, "kinetic_energy": "O 84%"}, {"frequency_cm-1": 252, "symmetry": "B (⊥ b)", "relative_intensity": 0, "raman_active": true, "kinetic_energy": "O 91%"}, {"frequency_cm-1": 268, "symmetry": "A (∥ b)", "relative_intensity": 0, "raman_active": true, "kinetic_energy": "O 81%, P 16%"}, {"frequency_cm-1": 279, "symmetry": "B (⊥ b)", "relative_intensity": 2, "raman_active": true, "kinetic_energy": "O 80%, P 17%"}, {"frequency_cm-1": 284, "symmetry": "A (∥ b)", "relative_intensity": 0, "raman_active": true, "kinetic_energy": "O 96%"}, {"frequency_cm-1": 286, "symmetry": "B (⊥ b)", "relative_intensity": 0, "raman_active": true, "kinetic_energy": "O 83%, P 16%"}, {"frequency_cm-1": 311, "symmetry": "B (⊥ b)", "relative_intensity": 3, "raman_active": true, "kinetic_energy": "O 96%"}, {"frequency_cm-1": 318, "symmetry": "A (∥ b)", "relative_intensity": 0, "raman_active": true, "kinetic_energy": "O 90%"}, {"frequency_cm-1": 332, "symmetry": "A (∥ b)", "relative_intensity": 0, "raman_active": true, "kinetic_energy": "O 92%"}, {"frequency_cm-1": 333, "symmetry": "B (⊥ b)", "relative_intensity": 0, "raman_active": true, "kinetic_energy": "O 89%"}, {"frequency_cm-1": 335, "symmetry": "A (∥ b)", "relative_intensity": 1, "raman_active": true, "kinetic_energy": "O 93%"}, {"frequency_cm-1": 340, "symmetry": "B (⊥ b)", "relative_intensity": 0, "raman_active": true, "kinetic_energy": "O 82%, P 18%"}, {"frequency_cm-1": 353, "symmetry": "A (∥ b)", "relative_intensity": 0, "raman_active": true, "kinetic_energy": "O 92%"}, {"frequency_cm-1": 356, "symmetry": "B (⊥ b)", "relative_intensity": 0, "raman_active": true, "kinetic_energy": "O 87%"}, {"frequency_cm-1": 366, "symmetry": "A (∥ b)", "relative_intensity": 0, "raman_active": true, "kinetic_energy": "O 85%"}, {"frequency_cm-1": 373, "symmetry": "B (⊥ b)", "relative_intensity": 4, "raman_active": true, "kinetic_energy": "O 85%"}, {"frequency_cm-1": 395, "symmetry": "A (∥ b)", "relative_intensity": 0, "raman_active": true, "kinetic_energy": "O 78%, P 22%"}, {"frequency_cm-1": 400, "symmetry": "B (⊥ b)", "relative_intensity": 0, "raman_active": true, "kinetic_energy": "O 78%, P 21%"}, {"frequency_cm-1": 405, "symmetry": "B (⊥ b)", "relative_intensity": 0, "raman_active": true, "kinetic_energy": "O 89%"}, {"frequency_cm-1": 405, "symmetry": "A (∥ b)", "relative_intensity": 0, "raman_active": true, "kinetic_energy": "O 94%"}, {"frequency_cm-1": 425, "symmetry": "A (∥ b)", "relative_intensity": 0, "raman_active": true, "kinetic_energy": "O 85%"}, {"frequency_cm-1": 429, "symmetry": "B (⊥ b)", "relative_intensity": 14, "raman_active": true, "kinetic_energy": "O 83%, P 17%"}, {"frequency_cm-1": 452, "symmetry": "B (⊥ b)", "relative_intensity": 8, "raman_active": true, "kinetic_energy": "O 74%, P 25%"}, {"frequency_cm-1": 454, "symmetry": "A (∥ b)", "relative_intensity": 0, "raman_active": true, "kinetic_energy": "O 71%, P 29%"}, {"frequency_cm-1": 471, "symmetry": "A (∥ b)", "relative_intensity": 0, "raman_active": true, "kinetic_energy": "O 71%, P 28%"}, {"frequency_cm-1": 473, "symmetry": "B (⊥ b)", "relative_intensity": 46, "raman_active": true, "kinetic_energy": "O 71%, P 28%"}, {"frequency_cm-1": 483, "symmetry": "A (∥ b)", "relative_intensity": 13, "raman_active": true, "kinetic_energy": "O 73%, P 27%"}, {"frequency_cm-1": 492, "symmetry": "B (⊥ b)", "relative_intensity": 6, "raman_active": true, "kinetic_energy": "O 75%, P 24%"}, {"frequency_cm-1": 495, "symmetry": "A (∥ b)", "relative_intensity": 7, "raman_active": true, "kinetic_energy": "O 68%, P 31%"}, {"frequency_cm-1": 504, "symmetry": "B (⊥ b)", "relative_intensity": 5, "raman_active": true, "kinetic_energy": "O 69%, P 29%"}, {"frequency_cm-1": 528, "symmetry": "A (∥ b)", "relative_intensity": 2, "raman_active": true, "kinetic_energy": "O 65%, P 35%"}, {"frequency_cm-1": 528, "symmetry": "B (⊥ b)", "relative_intensity": 19, "raman_active": true, "kinetic_energy": "O 67%, P 32%"}, {"frequency_cm-1": 533, "symmetry": "B (⊥ b)", "relative_intensity": 16, "raman_active": true, "kinetic_energy": "O 73%, P 27%"}, {"frequency_cm-1": 538, "symmetry": "A (∥ b)", "relative_intensity": 2, "raman_active": true, "kinetic_energy": "O 79%, P 21%"}, {"frequency_cm-1": 543, "symmetry": "B (⊥ b)", "relative_intensity": 9, "raman_active": true, "kinetic_energy": "O 75%, P 25%"}, {"frequency_cm-1": 554, "symmetry": "A (∥ b)", "relative_intensity": 0, "raman_active": true, "kinetic_energy": "O 78%, P 22%"}, {"frequency_cm-1": 558, "symmetry": "A (∥ b)", "relative_intensity": 1, "raman_active": true, "kinetic_energy": "O 69%, P 29%"}, {"frequency_cm-1": 559, "symmetry": "B (⊥ b)", "relative_intensity": 2, "raman_active": true, "kinetic_energy": "O 81%, P 19%"}, {"frequency_cm-1": 593, "symmetry": "A (∥ b)", "relative_intensity": 0, "raman_active": true, "kinetic_energy": "O 76%, P 23%"}, {"frequency_cm-1": 596, "symmetry": "B (⊥ b)", "relative_intensity": 0, "raman_active": true, "kinetic_energy": "O 77%, P 23%"}, {"frequency_cm-1": 659, "symmetry": "A (∥ b)", "relative_intensity": 1, "raman_active": true, "kinetic_energy": "P 58%, O 42%"}, {"frequency_cm-1": 670, "symmetry": "B (⊥ b)", "relative_intensity": 2, "raman_active": true, "kinetic_energy": "P 55%, O 45%"}, {"frequency_cm-1": 721, "symmetry": "A (∥ b)", "relative_intensity": 0, "raman_active": true, "kinetic_energy": "O 50%, P 49%"}, {"frequency_cm-1": 727, "symmetry": "B (⊥ b)", "relative_intensity": 0, "raman_active": true, "kinetic_energy": "O 53%, P 47%"}, {"frequency_cm-1": 734, "symmetry": "A (∥ b)", "relative_intensity": 9, "raman_active": true, "kinetic_energy": "P 55%, O 45%"}, {"frequency_cm-1": 749, "symmetry": "B (⊥ b)", "relative_intensity": 6, "raman_active": true, "kinetic_energy": "P 54%, O 46%"}, {"frequency_cm-1": 787, "symmetry": "A (∥ b)", "relative_intensity": 8, "raman_active": true, "kinetic_energy": "P 70%, O 30%", "motion": "stretches P–O"}, {"frequency_cm-1": 795, "symmetry": "B (⊥ b)", "relative_intensity": 7, "raman_active": true, "kinetic_energy": "P 68%, O 32%", "motion": "stretches P–O"}, {"frequency_cm-1": 900, "symmetry": "B (⊥ b)", "relative_intensity": 100, "raman_active": true, "kinetic_energy": "O 85%", "motion": "stretches P–O"}, {"frequency_cm-1": 900, "symmetry": "A (∥ b)", "relative_intensity": 0, "raman_active": true, "kinetic_energy": "O 86%", "motion": "stretches P–O"}, {"frequency_cm-1": 1004, "symmetry": "B (⊥ b)", "relative_intensity": 88, "raman_active": true, "kinetic_energy": "O 76%, P 23%", "motion": "stretches P–O"}, {"frequency_cm-1": 1011, "symmetry": "A (∥ b)", "relative_intensity": 72, "raman_active": true, "kinetic_energy": "O 78%, P 22%", "motion": "stretches P–O"}, {"frequency_cm-1": 1029, "symmetry": "B (⊥ b)", "relative_intensity": 44, "raman_active": true, "kinetic_energy": "O 81%, P 19%", "motion": "stretches P–O"}, {"frequency_cm-1": 1046, "symmetry": "A (∥ b)", "relative_intensity": 0, "raman_active": true, "kinetic_energy": "O 80%, P 20%", "motion": "stretches P–O"}, {"frequency_cm-1": 1073, "symmetry": "A (∥ b)", "relative_intensity": 13, "raman_active": true, "kinetic_energy": "O 85%", "motion": "stretches P–O"}, {"frequency_cm-1": 1077, "symmetry": "B (⊥ b)", "relative_intensity": 4, "raman_active": true, "kinetic_energy": "O 97%", "motion": "stretches P–O"}, {"frequency_cm-1": 1078, "symmetry": "B (⊥ b)", "relative_intensity": 49, "raman_active": true, "kinetic_energy": "O 70%, P 30%", "motion": "stretches P–O"}, {"frequency_cm-1": 1085, "symmetry": "A (∥ b)", "relative_intensity": 1, "raman_active": true, "kinetic_energy": "O 84%, P 16%", "motion": "stretches P–O"}, {"frequency_cm-1": 1124, "symmetry": "B (⊥ b)", "relative_intensity": 0, "raman_active": true, "kinetic_energy": "O 80%, P 19%", "motion": "stretches P–O"}, {"frequency_cm-1": 1129, "symmetry": "A (∥ b)", "relative_intensity": 2, "raman_active": true, "kinetic_energy": "O 78%, P 22%", "motion": "stretches P–O"}, {"frequency_cm-1": 1130, "symmetry": "B (⊥ b)", "relative_intensity": 19, "raman_active": true, "kinetic_energy": "O 77%, P 23%", "motion": "stretches P–O"}, {"frequency_cm-1": 1131, "symmetry": "A (∥ b)", "relative_intensity": 0, "raman_active": true, "kinetic_energy": "O 79%, P 21%", "motion": "stretches P–O"}, {"frequency_cm-1": 1174, "symmetry": "B (⊥ b)", "relative_intensity": 0, "raman_active": true, "kinetic_energy": "O 70%, P 30%", "motion": "stretches P–O"}, {"frequency_cm-1": 1183, "symmetry": "A (∥ b)", "relative_intensity": 3, "raman_active": true, "kinetic_energy": "O 72%, P 28%", "motion": "stretches P–O"}, {"frequency_cm-1": 1216, "symmetry": "A (∥ b)", "relative_intensity": 0, "raman_active": true, "kinetic_energy": "O 56%, P 44%", "motion": "stretches P–O"}, {"frequency_cm-1": 1224, "symmetry": "A (∥ b)", "relative_intensity": 9, "raman_active": true, "kinetic_energy": "O 56%, P 44%", "motion": "stretches P–O"}, {"frequency_cm-1": 1238, "symmetry": "B (⊥ b)", "relative_intensity": 90, "raman_active": true, "kinetic_energy": "O 56%, P 44%", "motion": "stretches P–O"}, {"frequency_cm-1": 1238, "symmetry": "A (∥ b)", "relative_intensity": 7, "raman_active": true, "kinetic_energy": "O 55%, P 45%", "motion": "stretches P–O"}, {"frequency_cm-1": 1252, "symmetry": "B (⊥ b)", "relative_intensity": 0, "raman_active": true, "kinetic_energy": "O 55%, P 45%", "motion": "stretches P–O"}, {"frequency_cm-1": 1256, "symmetry": "A (∥ b)", "relative_intensity": 97, "raman_active": true, "kinetic_energy": "O 54%, P 46%", "motion": "stretches P–O"}, {"frequency_cm-1": 1262, "symmetry": "B (⊥ b)", "relative_intensity": 69, "raman_active": true, "kinetic_energy": "O 55%, P 45%", "motion": "stretches P–O"}, {"frequency_cm-1": 1336, "symmetry": "B (⊥ b)", "relative_intensity": 1, "raman_active": true, "kinetic_energy": "O 56%, P 44%", "motion": "stretches P–O"}]}, "ground_state": {"method": "r²SCAN", "program": "dft", "energy_above_hull_meV_per_atom": 0, "magnetic_order": "none"}, "notes_on_the_results": {"notes": ["The second strongest line, at 1256 cm⁻¹, is 97% as strong as the strongest, so a small error could make them change places.", "The Born charges, as means over directions and each element's atoms, are 1.21 for K, 4.13 for Y, 3.63 for P and −1.66 for O. A line's dipole needn't follow from the mean Born charges, since their principal values run from −3.54 to −0.85 for O."]}, "run_times": {"this_property": ["r²SCAN DFPT Γ-point phonons, permittivity and Born charges with their ground state (36 atoms, 24 k-points, further k-points of its own for the field's response): 1.8 min on 16 vCPUs (AMD EPYC)."]}}